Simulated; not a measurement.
{"formula": "Zr3Ir2Pd", "space_group": "Cmmm", "property": "electric field gradients and quadrupole couplings", "method": {"name": "r²SCAN", "program": "our DFT code", "known_error": "These runs use's own PAW data, which differ from the ground state's."}, "notes": ["The gradients are for atoms at rest. Vzz is the tensor's principal value of largest size. A coupling is the size of eQVzz/h, for the isotope's tabulated quadrupole moment Q (Stone, IAEA, INDC(NDS)-0833, 2021). A site's number counts its element's sites in the structure's order.", "Spin–orbit coupling is left out, which can move the gradients at and beside Ir. In our tests it moved some heavy elements' by next to nothing, and Bi's in Bi₂Se₃ by over half."], "caution": "Some of these results are doubtful; see the notes after them.", "structure": {"cell": {"a": 4.839, "b": 14.412, "c": 3.1}, "sites": [["Zr", "2a", 0, 0, 0], ["Zr", "4i", 0, 0.332, 0], ["Ir", "4j", 0, 0.168, 0.5], ["Pd", "2c", 0.5, 0, 0.5]], "relaxed_in": "r²SCAN", "starting_structure": "a calculated one from the Alexandria database"}, "values": {"sites": {"Zr1": {"Vzz_1e21_V_per_m2": -4.71, "asymmetry": 0.1, "isotope": "91Zr", "quadrupole_coupling_size_MHz": 20.0, "highest_NQR_line_MHz": 6.0}, "Zr2": {"Vzz_1e21_V_per_m2": -3.08, "asymmetry": 0.47, "isotope": "91Zr", "quadrupole_coupling_size_MHz": 13.1, "highest_NQR_line_MHz": 3.78}, "Ir": {"Vzz_1e21_V_per_m2": -4.72, "asymmetry": 0.14, "Vzz_axis": "along c (towards a neighbouring Ir)", "isotope": "191Ir", "quadrupole_coupling_size_MHz": 93.1, "highest_NQR_line_MHz": 46.7}, "Pd": {"Vzz_1e21_V_per_m2": -4.96, "asymmetry": 0.19, "isotope": "105Pd", "quadrupole_coupling_size_MHz": 79.2, "highest_NQR_line_MHz": 23.6}}}, "ground_state": {"method": "r²SCAN", "program": "our DFT code", "energy_above_hull_meV_per_atom": 94, "magnetic_order": "none"}, "notes_on_the_results": {"notes": ["By Löwdin's projections in our DFT code, Ir's d orbitals hold 8.00 electrons, and dxy + dx²−y² − (dxz + dyz)/2 − dz² is +0.06, with z along the axis of Vzz. These counts move charge from anions to cations, so they compare only between sites with like neighbours, and to about 0.03 electron. A positive imbalance makes Vzz more positive, but uneven p orbitals, which aren't counted, often outweigh it.", "The gradient at Pd is what is left of large parts that cancel. In our repeats of gradients over 0.3 × 10²¹ V/m² that passed our other checks, our DFT code's and VASP's sizes differed by over a quarter at 3 of 36 sites of Pd.", "The gradient at Ir is less sure than the known error says.", "At Zr1, Zr2 and Pd, a coarser mesh of k-points may change the gradient by up to a quarter, or by 0.04 × 10²¹ V/m² where it is small."]}, "run_times": {"this_property": ["Our DFT code, r²SCAN single point with electric field gradients (6 atoms, 3,456 k-points): 2.0 min on 4 vCPUs (Intel Xeon).", "Our DFT code, r²SCAN single point with electric field gradients on a coarser k-mesh as a check (6 atoms, 1,800 k-points): 81 s on 4 vCPUs (Intel Xeon).", "Our DFT code, r²SCAN single point (6 atoms, 800 k-points): 39 s on 4 vCPUs (Intel Xeon).", "Together these used 16 vCPU-minutes."]}}